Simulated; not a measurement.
{"material": "amorphous Al₆₃Si₂₂B₁₅ oxide", "family": "silicate glasses and oxynitrides", "design": {"base": "Al", "second": "Si", "second_percent": 22, "third": "B", "third_percent": 15, "fourth": null, "fourth_percent": 0, "nitrogen": 0}, "nominal_atomic_percent": {"Al": 24.14, "B": 5.75, "O": 61.69, "Si": 8.43}, "method": "One cell of this glass, which learned potentials quenched from the melt and DFT then relaxed. One cell's values scatter about the glass's. Springs kept the hot anions from pairing. So fast a quench leaves more disorder than a real glass has, and the composition may really crystallise or unmix. VASP then calculated the cells in r²SCAN+rVV10 at one k-point, without spin. A cell counts as relaxed if no force is over 0.15 eV/Å. A learned potential proposes how the ions follow a strain or a field, and directions in which it slides are pinned. That can leave one cell's modulus a fifth too high. The moduli are Voigt's averages, an upper bound. Neighbours are counted within 1.32 times the cation's usual distance to its three nearest anions, and their means are over the cations. The mean bond length averages each kind of bond's median. The formation energy is from the elements' crystals and molecules, whose runs had their own cutoff and k-meshes, with no correction. The electrons' responses are plain r²SCAN's. The spectrum is of independent electrons on a finer mesh, with the empty bands raised by HSE06's shift. Tauc's line is fitted where α is 30,000 to 200,000 per cm, and no gap is given where it ends well below the cells' lowest transitions. The index is at 633 nm, from ε∞ in a finite field, with that spectrum's dispersion.", "check_against_measurements": {"summary": "Against measurements on dense films and bulk glasses of oxides and oxynitrides, this method's mean error, and its root-mean-square error in a change, were: density 1% low and 5% (45 cases); Young's modulus 18% low and 21% (29 cases); index 1% high and 3% (34 cases); dielectric constant κ 3% low and 37% (76 cases); Tauc gap 13% low and 23% (31 cases, and 1 with no value). Over amorphous materials of all sorts, they were 1% high and 2% for 50 bond lengths, and 1% high and 13% for 53 coordination numbers. No formation energy or thermal conductivity was compared.", "properties": {"density": {"bar": "met", "least_change_taken_as_resolved": "12%"}, "Young's modulus": {"bar": "missed, with an error in a change of 21% (23% among films), against a bar of 11% and 64% for predicting no change", "least_change_taken_as_resolved": "26%"}, "refractive index": {"bar": "missed, with an error in a change of 4.1% among films, against a bar of 3.5% and 19% for predicting no change", "least_change_taken_as_resolved": "7%"}, "dielectric constant κ": {"bar": "missed, with an error in a change of 37% (45% among films), against a bar of 15% and 90% for predicting no change", "least_change_taken_as_resolved": "45%"}, "Tauc gap": {"bar": "missed, with an error in a change of 23%, against a bar of 9% and 39% for predicting no change", "least_change_taken_as_resolved": "26%"}, "mean bond length": {"bar": "missed, with an error in a change of 2.7% among films, against a bar of 2% and 22% for predicting no change", "least_change_taken_as_resolved": "4%"}, "mean coordination number": {"bar": "missed, with an error in a change of 13% (15% among films), against a bar of 10% and 69% for predicting no change", "least_change_taken_as_resolved": "17%"}}}, "atoms_in_the_cell": {"Al": 24, "B": 6, "O": 61, "Si": 8}, "density_g_per_cm3": 2.796, "youngs_modulus_gpa": 113.087, "mean_coordination": 4.237, "mean_bond_length_angstrom": 1.725, "formation_energy_ev_per_atom": -3.024, "bulk_modulus_gpa": 63.58, "shear_modulus_gpa": 46.98, "failures": [], "structure_from_the_learned_potential": {"cubic_cell_side_angstrom": 10.56, "positions_angstrom": {"Al": [[7.595, 1.559, 6.452], [0.922, 5.515, 6.254], [9.43, 1.469, 0.941], [3.661, 0.735, 3.102], [8.425, 6.198, 4.983], [2.351, 2.785, 5.026], [6.488, 1.694, 1.257], [9.16, 5.963, 0.511], [0.93, 4.71, 8.956], [4.263, 10.347, 0.683], [10.221, 8.61, 5.915], [7.56, 8.213, 9.37], [5.521, 10.439, 5.65], [6.846, 4.723, 7.171], [7.674, 9.401, 1.197], [4.621, 3.168, 2.546], [7.911, 9.452, 4.312], [4.978, 7.545, 1.052], [7.931, 4.298, 2.296], [6.216, 7.633, 6.507], [5.362, 8.824, 3.411], [6.011, 1.497, 9.116], [0.089, 3.916, 1.424], [9.583, 3.524, 6.437]], "B": [[3.859, 8.764, 7.365], [1.572, 4.959, 3.512], [0.045, 0.996, 5.65], [8.401, 0.464, 9.239], [1.103, 7.379, 3.924], [4.525, 2.177, 6.943]], "O": [[1.633, 4.45, 4.809], [9.062, 7.15, 9.709], [7.578, 4.736, 8.732], [10.42, 4.824, 10.412], [4.93, 6.429, 5.208], [4.4, 10.185, 4.225], [7.764, 3.369, 6.498], [6.593, 8.084, 0.328], [0.795, 7.311, 5.29], [9.14, 2.99, 1.806], [8.809, 7.956, 4.945], [1.657, 6.325, 3.304], [9.835, 8.436, 7.589], [9.72, 5.119, 5.552], [0.994, 1.722, 5.035], [0.117, 0.002, 1.433], [4.513, 9.075, 1.862], [6.7, 2.729, 10.269], [2.714, 0.445, 1.544], [2.559, 8.865, 7.806], [6.165, 8.67, 5.078], [5.621, 1.627, 6.188], [1.643, 0.184, 9.746], [9.48, 1.753, 6.137], [4.987, 1.252, 2.082], [5.233, 4.89, 9.796], [0.684, 2.23, 0.699], [0.945, 8.242, 9.736], [7.477, 0.913, 8.209], [1.412, 4.137, 2.488], [5.422, 7.068, 2.813], [0.112, 10.244, 5.862], [4.73, 2.199, 8.281], [7.339, 0.184, 5.39], [6.896, 8.343, 7.869], [3.908, 3.624, 1.037], [0.839, 8.513, 3.175], [5.123, 4.802, 7.123], [4.576, 9.812, 6.99], [9.361, 10.141, 3.579], [2.516, 4.648, 9.595], [9.258, 1.344, 9.736], [3.386, 2.555, 6.371], [3.333, 2.331, 3.631], [7.284, 6.196, 6.319], [4.64, 4.572, 3.56], [2.606, 5.728, 6.711], [8.208, 9.789, 9.833], [9.177, 8.445, 1.559], [5.667, 0.453, 10.444], [0.457, 3.916, 7.392], [9.457, 5.391, 2.166], [0.471, 6.227, 8.073], [7.236, 5.438, 3.774], [7.516, 5.132, 0.677], [3.593, 9.145, 10.127], [3.824, 6.358, 0.646], [4.48, 7.466, 7.276], [6.517, 3.169, 2.32], [6.945, 9.309, 2.828], [7.903, 0.655, 1.389]], "Si": [[10.169, 9.328, 2.481], [10.402, 7.548, 8.758], [2.196, 9.229, 9.353], [6.712, 4.365, 10.015], [3.774, 4.858, 0.016], [5.56, 5.8, 3.821], [4.133, 5.931, 6.605], [1.381, 0.784, 0.666]]}}, "structure_relaxed_by_dft": {"cubic_cell_side_angstrom": 10.435, "positions_angstrom": {"Al": [[7.455, 1.493, 6.425], [0.932, 5.452, 6.188], [9.332, 1.523, 0.917], [3.582, 0.66, 3.06], [8.424, 6.105, 4.899], [2.201, 2.776, 4.984], [6.412, 1.725, 1.344], [9.086, 6.209, 0.657], [0.871, 4.698, 8.861], [4.149, 10.097, 0.579], [10.231, 8.59, 5.754], [7.391, 8.142, 9.197], [5.415, 10.284, 5.59], [6.895, 4.57, 7.001], [7.544, 9.319, 1.128], [4.532, 3.089, 2.592], [7.786, 9.307, 4.236], [4.863, 7.389, 1.033], [7.853, 4.333, 2.294], [6.165, 7.491, 6.402], [5.258, 8.663, 3.365], [5.84, 1.539, 9.102], [0.092, 4.016, 1.428], [9.667, 3.274, 6.204]], "B": [[3.816, 8.538, 7.301], [1.723, 4.975, 3.432], [10.402, 0.993, 5.704], [8.248, 0.501, 9.137], [1.241, 7.331, 3.825], [4.33, 2.07, 6.929]], "O": [[1.732, 4.484, 4.733], [8.877, 7.122, 9.496], [7.537, 4.576, 8.593], [10.308, 4.986, 10.353], [4.897, 6.35, 5.219], [4.267, 9.969, 4.203], [7.788, 3.259, 6.23], [6.435, 7.983, 0.274], [0.896, 7.26, 5.179], [9.061, 3.031, 1.801], [8.784, 7.875, 4.866], [1.908, 6.334, 3.225], [9.828, 8.534, 7.435], [9.696, 5.003, 5.42], [0.518, 2.178, 5.163], [0.126, 10.415, 1.327], [4.38, 8.926, 1.836], [6.593, 2.743, 10.214], [2.728, 0.458, 1.423], [2.475, 8.622, 7.638], [6.124, 8.525, 4.976], [5.471, 1.579, 6.194], [1.658, 0.17, 9.527], [9.308, 1.406, 6.46], [5.004, 1.305, 2.313], [5.192, 4.92, 9.7], [0.686, 2.249, 0.651], [0.876, 8.126, 9.643], [7.26, 0.934, 8.178], [1.477, 4.168, 2.411], [5.297, 6.91, 2.778], [0.436, 10.196, 5.531], [4.474, 2.085, 8.281], [7.204, 0.208, 5.258], [6.888, 8.366, 7.645], [3.91, 3.526, 1.032], [0.91, 8.431, 3.041], [5.152, 4.586, 6.996], [4.509, 9.596, 6.917], [9.233, 9.97, 3.45], [2.47, 4.535, 9.467], [9.142, 1.358, 9.599], [3.181, 2.372, 6.317], [3.061, 2.208, 3.578], [7.289, 6.106, 6.253], [4.525, 4.437, 3.673], [2.603, 5.602, 6.737], [8.057, 9.692, 9.741], [9.079, 8.207, 1.459], [5.552, 0.484, 0.012], [0.461, 3.857, 7.337], [9.376, 5.437, 2.258], [0.412, 6.197, 7.904], [7.147, 5.392, 3.754], [7.476, 5.194, 0.681], [3.553, 8.91, 9.9], [3.656, 6.248, 0.68], [4.502, 7.265, 7.33], [6.451, 3.235, 2.327], [6.834, 9.15, 2.737], [7.832, 0.683, 1.401]], "Si": [[10.074, 9.173, 2.366], [10.219, 7.517, 8.583], [2.129, 9.055, 9.168], [6.68, 4.375, 9.915], [3.709, 4.766, 0.024], [5.475, 5.677, 3.825], [4.133, 5.752, 6.615], [1.377, 0.805, 0.558]]}}, "run_times": ["melt and quench on the learned potential PET-MAD-S 1.6 (with VASP's single points, to correct its pressure), 6 runs (99 to 102 atoms): 4,167 to 7,602 s each on 4 vCPUs (AMD EPYC, Intel Xeon).", "r²SCAN+rVV10 relaxation in VASP, 6 runs (99 to 102 atoms): 200 to 423 s each on 16 vCPUs (AMD EPYC, Intel Xeon).", "r²SCAN response to a field in VASP, 4 runs (99 to 102 atoms): 650 to 1,181 s each on 16 vCPUs (AMD EPYC, Intel Xeon).", "r²SCAN+rVV10 force constants in VASP, 4 runs (99 to 102 atoms): 459 to 1,015 s each on 16 vCPUs (AMD EPYC, Intel Xeon).", "r²SCAN+rVV10 elastic constants in VASP, 6 runs (99 to 102 atoms): 536 to 787 s each on 16 vCPUs (AMD EPYC, Intel Xeon).", "HSE06 levels in VASP, 4 runs (99 to 102 atoms): 108 to 143 s each on 16 vCPUs (AMD EPYC).", "r²SCAN optical spectrum in VASP, 4 runs (99 to 102 atoms): 368 to 649 s each on 16 vCPUs (AMD EPYC, Intel Xeon).", "r²SCAN response to a field in VASP (again, by damped steps, as the Born charges had missed their sum rule) (102 atoms): 1,574 s on 16 vCPUs (AMD EPYC)."]}